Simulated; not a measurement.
{"material": "amorphous Sn₇₁W₁₆Mg₁₃ oxide", "nominal_atomic_percent": {"Mg": 4.29, "O": 67.0, "Sn": 23.43, "W": 5.28}, "how_its_cells_were_made": "The learned potential PET-MAD-S 1.6 cooled 6 melts of about 99 atoms (starting temperature 3200 to 3600 K) at 69 to 79 K/ps, with its pressure corrected to DFT's, to 45% of their starting temperature, and then to 300 K in a few ps. VASP, in r²SCAN+rVV10 without spin, then relaxed each glass's atoms and volume at 0 K. Springs kept the hot anions from pairing. So fast a quench leaves more disorder than a real glass has, and the composition may really crystallise or unmix.", "cell": "Number 5 of 6. One cell's values scatter about the glass's.", "atoms_in_the_cell": {"Mg": 4, "O": 67, "Sn": 24, "W": 5}, "structure": {"method": "A learned potential's quench, last relaxed in r²SCAN+rVV10 by our DFT code.", "cubic_cell_side_angstrom": 10.925, "positions_angstrom": {"Mg": [[7.01, 4.09, 3.11], [9.97, 2.55, 8.99], [4.04, 4.39, 1.42], [6.94, 8.6, 10.08]], "O": [[2.34, 5.16, 2.41], [10.7, 5.95, 1.25], [2.97, 10.19, 2.59], [3.68, 1.82, 6.72], [7.56, 7.16, 2.86], [4.78, 4.53, 5.94], [6.66, 5.67, 8.13], [1.93, 10.53, 0.08], [0.22, 6.34, 4.37], [2.9, 7.19, 5.13], [1.48, 6.35, 7.51], [10.4, 1.42, 4.65], [5.16, 8.38, 3.45], [9.98, 9.04, 8.81], [6.28, 1.52, 10.88], [9.18, 10.58, 6.65], [2.96, 4.34, 8.2], [10.75, 3.49, 2.58], [7.25, 9.86, 4.32], [4.95, 9.1, 6.4], [7.89, 4.61, 4.84], [7.29, 1.57, 5.57], [8.95, 2.62, 7.23], [8.95, 4.08, 9.83], [8.01, 10.08, 10.63], [0.67, 9.93, 4.09], [2.9, 2.48, 3.9], [7.66, 0.43, 1.97], [2.09, 4.1, 5.6], [10.11, 10.61, 1.89], [5.95, 0.36, 7.89], [5.2, 8.36, 9.16], [2.52, 10.3, 5.89], [8.79, 7.86, 5.07], [0.23, 8.82, 6.34], [10.43, 4.16, 5.25], [1.71, 8.93, 8.91], [9.3, 6.42, 7.2], [4.93, 0.62, 5.06], [7.79, 6.84, 10.45], [0.74, 1.18, 7.22], [0.06, 0.63, 9.83], [1.27, 1.25, 2.01], [7.52, 8.46, 8.0], [0.49, 3.76, 8.13], [9.31, 2.1, 0.76], [6.0, 8.15, 0.87], [5.5, 2.9, 8.67], [8.34, 2.34, 3.37], [4.22, 6.44, 7.79], [5.23, 0.21, 2.44], [3.18, 8.07, 0.62], [2.8, 1.92, 9.34], [0.23, 8.67, 0.36], [10.56, 6.12, 9.45], [4.57, 10.48, 10.81], [5.09, 5.19, 10.75], [8.44, 1.29, 9.32], [5.67, 2.63, 3.54], [0.54, 3.4, 10.64], [3.45, 2.43, 0.93], [8.03, 4.72, 1.53], [3.65, 10.66, 8.34], [2.19, 5.81, 10.35], [5.52, 5.21, 2.41], [6.36, 7.05, 5.55], [1.41, 8.03, 2.64]], "Sn": [[10.1, 1.52, 2.61], [1.62, 1.73, 0.03], [5.85, 7.54, 7.44], [8.49, 5.76, 8.96], [4.95, 4.75, 8.84], [6.61, 6.17, 1.06], [4.61, 9.29, 1.71], [3.13, 5.65, 6.33], [0.21, 10.86, 5.82], [1.23, 8.07, 4.68], [4.46, 2.8, 5.12], [4.81, 1.2, 9.45], [9.83, 4.23, 0.79], [1.59, 6.67, 1.2], [3.48, 1.22, 2.51], [3.5, 9.12, 9.8], [7.78, 0.98, 7.46], [1.04, 9.94, 1.99], [6.72, 0.85, 3.72], [1.06, 4.43, 3.86], [8.93, 2.83, 5.26], [9.33, 5.9, 5.22], [2.06, 2.6, 7.53], [9.22, 8.55, 6.96]], "W": [[1.12, 5.34, 8.93], [6.8, 8.11, 4.14], [7.9, 0.83, 0.22], [0.34, 9.72, 9.83], [4.13, 10.67, 6.51]]}}, "density": {"method": "The volume that VASP's r²SCAN+rVV10 gave after the learned potential's quench.", "known_error": "It was 4% from the measured density (root mean square) in 45 oxide glasses and dense films.", "g_per_cm3": 6.29}, "thermal_conductivity": {"method": "Calculated by the harmonic theory of Allen and Feldman, in r²SCAN+rVV10 without spin, by our plane-wave PAW DFT code. That relaxed the cell's atoms again at its volume, to 0.003 eV/Å, and found its force constants by perturbation theory, at 500 eV and Γ. They were interpolated to 4×4×4 wavevectors, with the long-ranged forces of the Born charges. A mode's diffusivity sums its couplings to the others by the heat flux, and we gave that sum's delta function a Gaussian's standard deviation of 1.1 meV, which is four spacings of the lower half of the modes. The modes have Bose–Einstein statistics, and the structure is frozen at every temperature. Anharmonicity, the long free paths of sound waves, any electrons' heat and a film's interfaces are left out.", "known_error": "It usually reads low, and it failed its check on films. For about 55 bulk oxide glasses at room temperature, it gave a median 0.8 of the measured value, and 0.65 to 1.1 for eight in ten. About a quarter of those were measured as diffusivities, which we multiplied by our own heat capacities. For 19 oxide and nitride films the median was 0.8 too, but that range was 0.5 to 1.6, and it predicted the changes between one laboratory's films no better than assuming none. In–Zn and In–Ga–Zn oxides read 0.45 to 0.75, and no oxide of Hf or Zr could be checked. Other temperatures are nearly unchecked, and the cold values can be much lower still, as Si₃N₄'s was at 100 K.", "cautions": ["Some of these results are doubtful; see the notes after them."], "at_300_k_w_per_m_k": 0.717, "along_x_y_and_z_at_300_k_w_per_m_k": [0.697, 0.699, 0.754], "by_temperature_w_per_m_k": {"100 K": 0.388, "150 K": 0.518, "200 K": 0.608, "250 K": 0.672, "300 K": 0.717, "400 K": 0.773, "500 K": 0.805, "600 K": 0.823}, "notes_on_the_results": {"cautions": ["In this cell, some interpolated modes away from Γ are imaginary, and are left out."]}}, "dielectric_response": {"method": "Perturbation theory in r²SCAN+rVV10 by our DFT code, on a shifted 2×2×2 mesh, with the ions' part from the harmonic modes at Γ. One soft mode can dominate that part in a cell.", "known_error": "These weren't themselves checked against measurements. In 356 oxide cells both constants were a median 2% above those of a method in VASP, whose static constant erred by about 25% against measured oxides. That one was 1.6 to 1.8 times too high for five of nine films with much La or Zr, and only 0.4 to 0.6 of the four highest measured constants, those of Nb₂O₅, SrTa₂O₆, LaLuO₃ and a bismuth borate.", "electronic_dielectric_constant": 4.05, "static_dielectric_constant": 14.0, "mean_born_charges_e": {"Mg": 2.22, "O": -2.02, "Sn": 4.17, "W": 5.31}}, "run_times": ["r²SCAN+rVV10 relaxation, perturbation theory with a field and Allen–Feldman sums in our DFT code (100 atoms): 598 s on 16 vCPUs (AMD EPYC)."]}